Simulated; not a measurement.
{"reaction": "VOCl3 + H2O → VOCl2(OH) + HCl", "what": "Exchange of Cl in trichlorooxovanadium with H2O, in the gas", "ligands": {"OH": "hydroxo"}, "about": "Each species is calculated as one uncharged molecule in vacuum, in its lowest form found, whatever its form in a real solid, liquid or vapour. Molecules are chosen to fill series, and some have never been made.", "series": ["Exchange of Cl in VOCl3 with a co-reactant, in the gas"], "method": {"program": "The DFT code, in Gaussian basis sets, with all electrons and scalar relativity (X2C).", "structures": "Shapes, conformers and spins were searched with the learned potential OrbMol-v2. The lowest few of each spin were then relaxed in PBE0-D3(BJ), which also gave the harmonic vibrations. That used x2c-TZVPPall on C and H, and the energies' basis on other atoms.", "energies": "Single points on those structures, each with a search for lower electronic states, in x2c-TZVPPall (quadruple zeta from K on) with added diffuse functions, and with no counterpoise correction. Open shells are unrestricted, and so is a singlet where that lowers it. Each species has the spin that is lowest in ωB97M-V, which is the main method. ωB97M(2) is a double hybrid.", "CCSD(T)": "On restricted Hartree–Fock orbitals, in x2c-TZVPPall, plus MP2's change on going to x2c-QZVPPall with added diffuse functions. Hf to Hg instead have cc-pwCVTZ-PP and cc-pwCVQZ-PP, with core potentials. The valence is correlated, with any shells just under it, and the rest is frozen. It isn't extrapolated to a complete basis.", "thermal_terms": "An ideal gas at 1 bar, of rigid rotors with PBE0-D3(BJ)'s unscaled harmonic vibrations. The entropy of modes under about 100 cm⁻¹ is damped by Grimme's formula. Only one conformer counts, so entropies and free energies of floppy molecules are rough. All the methods share these terms, and the spin–orbit shift.", "charges_and_bond_orders": "Intrinsic charges and spin populations come from the DFT code's own form of intrinsic atomic orbitals, and bond orders are Wiberg–Mayer indices in similar orbitals.", "spin_orbit_coupling": "Only degenerate radicals' first-order lowering is counted, from their PBE0 orbitals, or for a free atom from the DFT code's built-in PBE atom."}, "check_against_measurements": "This reaction counts as unchecked, as the check had too few cases like it. On 30 measured exchange enthalpies (nearly all the mean, per ligand, of replacing all of a centre's halides, methyls or hydrides with HF or water), ωB97M-V is off by a mean of 5 kJ/mol (11%), and passes the marks that were set beforehand.", "check_of_the_search": "Of 139 random reactions that were searched again, with 2.5 times the effort and other random starts, 0 of 263 species and 2 of 32 saddles came out over 4 kJ/mol lower. The largest fall in a barrier was 41 kJ/mol (13%). The reaction enthalpies moved by a mean of 0.1 kJ/mol (0.04%). That leaves out 1 whose repeat hadn't ended.", "products_less_reactants": {"enthalpy_at_298_K_kJ_per_mol": {"ωB97M-V": 0.5, "PBE0-D3(BJ)": 6.9, "r²SCAN-D4": 3.6, "ωB97M(2)": 10.7, "CCSD(T)": 3.0}, "agreement": "The 5 values leave its sign open, as at least one is within 4 kJ/mol of zero. They span 10 kJ/mol.", "its_parts_kJ_per_mol": {"ωB97M-V electronic energy": 7.9, "spin–orbit shift": 0.0, "PBE0-D3(BJ) zero-point energy": -6.3, "heating to 298 K": -1.1}, "PBE0-D3(BJ)_entropy_at_298_K_J_per_mol_K": 1, "ωB97M-V_Gibbs_energy_at_1_bar_kJ_per_mol": {"298 K": 0, "500 K": -1, "700 K": -2}, "D3(BJ)_dispersion's_part_of_PBE0's_value_kJ_per_mol": 2.2}, "barrier": {"path": "One step, in the reactant's spin, in which one molecule of the co-reactant binds to the centre, and passes a hydrogen to the leaving ligand's donor atom. No other mechanism was searched, and one may be faster. Any complex of the two reactants isn't calculated here. Where a Lewis acid meets a base such as NH3 or H2O, the barrier from their complex can be higher by 100 kJ/mol or more.", "search": "It's the lowest found in 16 tries with the learned potential OrbMol-v2, refined in PBE0-D3(BJ). It was followed downhill to both sides in PBE0-D3(BJ) too.", "check_against_measurements": "This kind of step is unchecked, as the check had no such case. A check on 9 measured activation energies (of β-hydride elimination from alkyls of B, Al and Ga, and of the decay of SiH4, Si2H6 and GeH4) missed its marks, as only 5 gave a saddle in PBE0. With ωB97M-V added for such saddles, 9 of the same cases give one, and ωB97M-V is off by a mean of 10 kJ/mol (6.3%), and most on Si2H6, whose saddle lies under its products. Its changes between like molecules are 83% off, and too few are clear for a verdict.", "from_the_separate_reactants_to_the_saddle_without_tunnelling": {"enthalpy_at_298_K_kJ_per_mol": {"ωB97M-V": 58.9, "PBE0-D3(BJ)": 53.0, "r²SCAN-D4": 44.5, "ωB97M(2)": 61.1, "CCSD(T)": 59.7}, "agreement": "The 5 values agree on its sign. They span 17 kJ/mol, or 28% of ωB97M-V's.", "its_parts_kJ_per_mol": {"ωB97M-V electronic energy": 70.0, "spin–orbit shift": 0.0, "PBE0-D3(BJ) zero-point energy": -6.2, "heating to 298 K": -5.0}, "PBE0-D3(BJ)_entropy_at_298_K_J_per_mol_K": -141, "ωB97M-V_Gibbs_energy_at_1_bar_kJ_per_mol": {"298 K": 101, "500 K": 130, "700 K": 158}, "D3(BJ)_dispersion's_part_of_PBE0's_value_kJ_per_mol": -7.2}, "saddle_in_PBE0-D3(BJ)": {"imaginary_wavenumber_cm⁻¹": 591, "breaking": [{"bond": "O–H", "length_Å": 1.345, "order": 0.29}, {"bond": "V–Cl", "length_Å": 2.73, "order": 0.25}], "forming": [{"bond": "Cl–H", "length_Å": 1.429, "order": 0.61}, {"bond": "V–O", "length_Å": 1.882, "order": 0.63}], "moving_hydrogen's_intrinsic_charge_e": 0.28, "centre's_intrinsic_charge_e": 1.32, "atoms_Å": "V 0.000 0.000 0.000; O -0.053 -1.101 1.069; Cl 0.110 -0.900 -1.943; Cl 1.981 0.809 0.208; Cl -2.700 -0.115 -0.384; O -0.887 1.555 0.579; H -2.065 0.988 0.266; H -0.740 1.869 1.476"}}, "rates": {"method": "Transition-state theory for this one path, with no tunnelling or recrossing, for a free precursor molecule in 100 Pa of the co-reactant. It's capped where the step or its reverse would outrun the collisions of hard spheres 5 Å across. Where the two bind by over about 90 kJ/mol, most of the precursor can be held as their complex, and reacts more slowly than this. It's the forward rate alone, in the high-pressure limit, so a small molecule at a reactor's pressure can be far slower, and a surface far faster. The rates aren't checked against measurements, and an error of 10 kJ/mol changes one 8-fold at 300 °C. The methods share their entropies, whose error can be tenfold too, and isn't in the spread.", "200 °C": {"log10_of_the_rate_per_s": {"ωB97M-V": -3.9, "PBE0-D3(BJ)": -3.3, "r²SCAN-D4": -2.3, "ωB97M(2)": -4.2, "CCSD(T)": -4.0}, "spread_across_methods_in_powers_of_ten": 1.8, "in_ωB97M-V": {"set_by": "the saddle", "ΔH_kJ_per_mol": 59, "log10_of_the_prefactor_of_exp(−ΔH/RT)_per_s": 2.6}}, "300 °C": {"log10_of_the_rate_per_s": {"ωB97M-V": -2.7, "PBE0-D3(BJ)": -2.2, "r²SCAN-D4": -1.4, "ωB97M(2)": -2.9, "CCSD(T)": -2.8}, "spread_across_methods_in_powers_of_ten": 1.5, "in_ωB97M-V": {"set_by": "the saddle", "ΔH_kJ_per_mol": 60, "log10_of_the_prefactor_of_exp(−ΔH/RT)_per_s": 2.8}}, "400 °C": {"log10_of_the_rate_per_s": {"ωB97M-V": -1.8, "PBE0-D3(BJ)": -1.4, "r²SCAN-D4": -0.7, "ωB97M(2)": -2.0, "CCSD(T)": -1.9}, "spread_across_methods_in_powers_of_ten": 1.3, "in_ωB97M-V": {"set_by": "the saddle", "ΔH_kJ_per_mol": 61, "log10_of_the_prefactor_of_exp(−ΔH/RT)_per_s": 2.9}}}, "species": [{"species": "VOCl3", "name": "trichlorooxovanadium", "formula": "Cl3OV", "spin": "singlet", "starts_relaxed": {"by the learned potential": 16, "by DFT, until clearly higher": 3}, "in_PBE0-D3(BJ)": {"bonds_to_the_centre": [{"ligand": "O", "count": 1, "distances_Å": {"V–O": 1.538}, "bond_order": 2.14, "relaxed_force_constant_N_per_m": 937, "ligand's_intrinsic_charge_e": -0.35}, {"ligand": "Cl", "count": 3, "distances_Å": {"V–Cl": 2.127}, "bond_order": 0.99, "relaxed_force_constant_N_per_m": 281, "ligand's_intrinsic_charge_e": -0.29}], "angles_degrees": {"Cl–V–Cl": [111], "Cl–V–O": [108]}, "centre's_charge_e": {"intrinsic": 1.22, "Bader": 2.04}, "dipole_moment_D": 0.58, "highest_filled_level_eV": -9.7, "orbital_gap_eV": 5.36, "zero_point_energy_kJ_per_mol": 21.3, "entropy_at_298_K_J_per_mol_K": 342, "strongest_harmonic_infrared_bands_[cm⁻¹,km/mol]": [[424, 10], [523, 271], [1153, 155]], "atoms_Å": "V 0.000 0.000 0.000; O 0.363 -1.494 0.053; Cl 0.093 0.634 -2.029; Cl 1.406 1.069 1.187; Cl -1.968 0.236 0.773"}}, {"species": "H2O", "name": "water", "formula": "H2O", "smiles": "O", "spin": "singlet"}, {"species": "VOCl2(OH)", "name": "dichloro(hydroxo)oxovanadium", "formula": "HCl2O2V", "spin": "singlet", "starts_relaxed": {"by the learned potential": 24, "by DFT, until clearly higher": 3}, "in_PBE0-D3(BJ)": {"bonds_to_the_centre": [{"ligand": "O", "count": 1, "distances_Å": {"V–O": 1.543}, "bond_order": 2.12, "relaxed_force_constant_N_per_m": 927, "ligand's_intrinsic_charge_e": -0.4}, {"ligand": "Cl", "count": 2, "distances_Å": {"V–Cl": 2.143}, "bond_order": 0.93, "relaxed_force_constant_N_per_m": 269, "ligand's_intrinsic_charge_e": -0.34}, {"ligand": "OH", "count": 1, "distances_Å": {"V–O": 1.738}, "bond_order": 1.06, "relaxed_force_constant_N_per_m": 451, "ligand's_intrinsic_charge_e": -0.27}], "angles_degrees": {"Cl–V–Cl": [111], "Cl–V–O": [109, 110], "O–V–O": [108]}, "centre's_charge_e": {"intrinsic": 1.33, "Bader": 2.14}, "dipole_moment_D": 2.14, "highest_filled_level_eV": -9.37, "orbital_gap_eV": 5.6, "zero_point_energy_kJ_per_mol": 53.7, "entropy_at_298_K_J_per_mol_K": 345, "strongest_harmonic_infrared_bands_[cm⁻¹,km/mol]": [[539, 222], [673, 146], [816, 126], [1149, 173], [3883, 257]], "atoms_Å": "V 0.000 0.000 0.000; O 0.350 -1.196 -0.910; Cl -1.915 -0.358 0.893; Cl 1.518 0.183 1.502; O -0.053 1.435 -0.979; H 0.121 1.418 -1.924"}}, {"species": "HCl", "name": "hydrogen chloride", "formula": "HCl", "smiles": "Cl", "spin": "singlet"}], "run_times": ["search over shapes, conformers and spins, with the learned potential OrbMol-v2, 4 runs (2 to 6 atoms): 9 to 24 s each on 4 vCPUs (AMD EPYC).", "PBE0-D3(BJ) relaxations and vibrations, in the DFT code, 4 runs (2 to 6 atoms): 4 to 335 s each on 4 vCPUs (AMD EPYC).", "single points in four functionals, with PBE0's charges and bond orders, in the DFT code, 5 runs (2 to 8 atoms): 8 to 110 s each on 4 vCPUs (AMD EPYC).", "CCSD(T) in a triple-zeta basis, and MP2 in a quadruple-zeta one, in the DFT code, 2 runs (5 to 6 atoms): 49 to 55 s each on 8 vCPUs (AMD EPYC).", "CCSD(T) in a triple-zeta basis, and MP2 in a quadruple-zeta one, in the DFT code, 2 runs (2 to 3 atoms): 3 s each on 4 vCPUs (AMD EPYC).", "search for the saddle point, with the learned potential OrbMol-v2 (8 atoms): 92 s on 4 vCPUs (AMD EPYC).", "PBE0-D3(BJ) saddle search and vibrations, in the DFT code (8 atoms): 763 s on 4 vCPUs (AMD EPYC).", "CCSD(T) in a triple-zeta basis, and MP2 in a quadruple-zeta one, in the DFT code (8 atoms): 64 s on 16 vCPUs (AMD EPYC)."]}